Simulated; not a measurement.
{"formula": "Sc3Ag4Sn4", "space_group": "Immm", "property": "electric field gradients and quadrupole couplings", "method": {"name": "r²SCAN", "program": "dft", "known_error": "In our tests on 74 crystals, 83 quadrupole couplings of various elements lay typically 10% from the measured ones, and within 25% four times in five, though small ones can be far off."}, "notes": ["The gradients are for atoms at rest. Vzz is the tensor's principal value of largest size. A coupling is the size of eQVzz/h, for the isotope's tabulated quadrupole moment Q (Stone, IAEA, INDC(NDS)-0833, 2021). A site's number counts its element's sites in the structure's order.", "Spin–orbit coupling is left out, which can move the gradients at and beside Sn. In our tests it moved some heavy elements' by next to nothing, and Bi's in Bi₂Se₃ by over half.", "The remaining notes are on the crystal's structure and ground state.", "r²SCAN puts grey tin, the reference for Sn, about 0.1 eV per atom too far below white tin, the metal (against the real difference in Mehl et al., arXiv:2010.07168). So a metal's formation energy can be about 0.1 eV too high for each Sn atom, as our fit to measured intermetallics also finds, with a wide scatter. That changes its energy above the hull only where elemental Sn is a competing phase."], "caution": "Some of these results are doubtful; see the notes after them.", "structure": {"cell": {"a": 4.419, "b": 7.348, "c": 14.707}, "sites": [["Sc", "2a", 0, 0, 0], ["Sc", "4j", 0.5, 0, 0.3746], ["Ag", "8l", 0, 0.2965, 0.3249], ["Sn", "4h", 0, 0.196, 0.5], ["Sn", "4i", 0, 0, 0.2119]], "relaxed_in": "r²SCAN", "starting_structure": "a guess, made by putting other elements into a structure that a learned potential had relaxed, and scaling its cell"}, "values": {"sites": {"Sc1": {"Vzz_1e21_V_per_m2": 1.1, "asymmetry": 1.0, "isotope": "45Sc", "quadrupole_coupling_size_MHz": 5.83, "highest_NQR_line_MHz": 1.12}, "Sc2": {"Vzz_1e21_V_per_m2": 1.53, "asymmetry": 0.18, "Vzz_axis": "along b", "isotope": "45Sc", "quadrupole_coupling_size_MHz": 8.15, "highest_NQR_line_MHz": 1.74}, "Ag": {"Vzz_1e21_V_per_m2": -2.54, "asymmetry": 0.25}, "Sn1": {"Vzz_1e21_V_per_m2": 11.0, "asymmetry": 0.01}, "Sn2": {"Vzz_1e21_V_per_m2": 10.1, "asymmetry": 0.37}}}, "ground_state": {"method": "r²SCAN", "program": "dft", "energy_above_hull_meV_per_atom": 76, "magnetic_order": "none"}, "notes_on_the_results": {"notes": ["At Ag, Sn1 and Sn2, a coarser mesh of k-points may change the gradient by up to a quarter, or by 0.04 × 10²¹ V/m² where it is small.", "Where the asymmetry is near 1, Vzz's sign and axis say little."]}, "run_times": {"this_property": ["r²SCAN single point with electric field gradients, 2 runs (11 atoms): 13 s (432 k-points) and 14 s (960 k-points) on 16 vCPUs."]}}